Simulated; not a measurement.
{"formula": "YSc4Mg5", "space_group": "P4/mmm", "property": "magnetic moments under pressure", "method": {"name": "r²SCAN, from cells of slightly less and more volume with the shape and atoms relaxed, at 0 K", "program": "dft", "known_error": "In our tests of r²SCAN on three strongly magnetic metals, the net moment's fall with pressure was within 12% of the measured one in two of them, but three times too small in YFe₂, and in 29 crystals whose d ln m/d ln V was 1 or more, another meta-GGA found no magnetic order in half, and typically differed by a factor of two in the rest."}, "caution": "The crystal's structure or ground state is in some doubt; see the notes after the results.", "values": {"log_moment_slope_with_log_volume": 0.33, "hydrostatic_bulk_modulus_GPa": 49.7}, "structure": {"cell": {"a": 3.62, "c": 18.453}, "sites": [["Y", "1a", 0, 0, 0], ["Sc", "2g", 0, 0, 0.209], ["Sc", "2g", 0, 0, 0.4032], ["Mg", "1d", 0.5, 0.5, 0.5], ["Mg", "2h", 0.5, 0.5, 0.1126], ["Mg", "2h", 0.5, 0.5, 0.3057]], "relaxed_in": "r²SCAN", "starting_structure": "a calculated one from the Alexandria database"}, "ground_state": {"method": "r²SCAN", "program": "dft", "energy_above_hull_meV_per_atom": 7, "magnetic_order": "ferrimagnetic", "kind_of_order_is_decided_in_this_method": false}, "notes_on_the_results": {"notes": ["With 2% less and more volume (steps of 0.02 in ln V), and the shape and atoms relaxed, in the same magnetic order, the pressure changes by +1.03 and −0.96 GPa, which is a bulk modulus of 49.7 GPa. Each 1% of volume changes a by 0.33% and c by 0.33%.", "The integral of the spin density's size, which is 0.17 μB per atom, changes by −0.50% when squeezed and by +0.82% when stretched, so d ln m/d ln V is 0.33. The net moment changes by +0.003 and −0.002 μB per formula unit.", "The remaining notes are on the crystal's structure and ground state.", "The magnetic order is undecided, since the lowest states are too close to rank with confidence. DFT often gives a metal weak moments that the real one lacks, so this one's may not be real."]}, "run_times": {"this_property": ["r²SCAN relaxation in a fixed cell, 6 runs (20 atoms, 180 k-points, spin-polarised): from 62 s (2 steps) to 3.2 min (3 steps) on 16 vCPUs, summing to 14 min."]}}